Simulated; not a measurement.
{"formula": "LiMnNiGe", "space_group": "F-43m", "property": "plasma frequency and Fermi velocity", "method": {"name": "r²SCAN", "program": "The DFT code and BoltzTraP2 26.3.1", "known_error": "In our tests on 28 metals, its plasma frequencies missed the measured ones by 13% in the median and were mostly too high, most of all in the magnets Fe and FeSn, at 1.7 and 2.6 times the measured."}, "notes": ["BoltzTraP2 interpolated the bands from 145 irreducible k-points. The sums over the Fermi surface are at 300 K, without spin–orbit coupling. The plasma frequency is Drude's, unscreened. All electrons are taken to have one mean free path λ, which isn't calculated. Correlations that make electrons heavier are left out.", "These are the figures of the magnetic order that is given, and can change much with that order.", "The remaining notes are on the crystal's structure and ground state.", "r²SCAN can give a metal moments that are too large, or that the real one lacks, and can choose the wrong order."], "structure": {"cell": {"a": 5.814}, "sites": [["Li", "4a", 0, 0, 0], ["Mn", "4c", 0.25, 0.25, 0.25], ["Ni", "4b", 0.5, 0.5, 0.5], ["Ge", "4d", 0.75, 0.75, 0.75]], "relaxed_in": "r²SCAN", "starting_structure": "a calculated one from the Open Quantum Materials Database"}, "values": {"plasma_frequency_eV": 5.33, "rms_fermi_velocity_1e5_m_per_s": 8.88, "resistivity_times_mean_free_path_1e-16_ohm_m2": 15.4, "spin_polarisation_of_current_percent": 100}, "ground_state": {"method": "r²SCAN", "program": "dft", "energy_above_hull_meV_per_atom": 8, "magnetic_order": "ferromagnetic"}, "notes_on_the_results": {"notes": ["The mean plasma frequency is 5.33 eV for the majority spin and 0.05 eV for the minority spin, which add in squares. In these sums the two spins have 0.17 and 0.00 states per eV and atom. With one relaxation time, the current's spin polarisation is 100%, in favour of the majority spin."]}, "run_times": {"this_property": ["r²SCAN single point with band energies, 3 runs (4 atoms, 16×16×16 k-mesh, spin-polarised): from 33 s (bands at 56 k-points) to 37 s (bands at 320 k-points) on 4 vCPUs (Intel Xeon), summing to 1.7 min.", "BoltzTraP2, band interpolation and Boltzmann transport, 2 runs (4 atoms, 6 bands): 12 s (56 irreducible k-points) and 12 s (145 irreducible k-points) on 4 vCPUs (AMD EPYC).", "Together these used 8.5 vCPU-minutes."]}}